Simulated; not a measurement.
{"formula": "Ba2SnTaO6", "space_group": "I4/m", "property": "Mössbauer parameters", "of": {"nucleus": "119Sn"}, "method": {"name": "r²SCAN", "program": "dft", "known_error": "In our tests its isomer shifts missed 27 measured ones by 0.12 mm/s on average, and its splittings were typically a quarter off, and too large for tin(II)."}, "notes": ["The parameters are for atoms at rest. Velocities are for the γ ray of 23.87 keV. The splitting has the sign of eQVzz, for the excited level's tabulated quadrupole moment Q of −132 mb (Stone, IAEA, INDC(NDS)-0833, 2021).", "The isomer shift is against CaSnO₃ or SnO₂, from the density at the nucleus by a straight line that is fitted to the measured shifts of 27 sites. How well it ranks similar crystals hasn't been tested.", "Spin–orbit coupling is left out, which can move the gradients at and beside Sn and Ta. In our tests it moved some heavy elements' by next to nothing, and Bi's in Bi₂Se₃ by over half."], "structure": {"cell": {"a": 5.94, "c": 8.459}, "sites": [["Ba", "4d", 0, 0.5, 0.25], ["Sn", "2a", 0, 0, 0], ["Ta", "2b", 0, 0, 0.5], ["O", "4e", 0, 0, 0.2642], ["O", "8h", 0.2365, 0.2919, 0]], "relaxed_in": "r²SCAN", "starting_structure": "a calculated one from the Alexandria database"}, "values": {"sites": {"Sn": {"isomer_shift_mm_per_s": 2.44, "quadrupole_splitting_mm_per_s": -0.03, "Vzz_1e21_V_per_m2": 0.42, "asymmetry": 0, "Vzz_axis": "along c (towards a neighbouring O)"}}}, "ground_state": {"method": "r²SCAN", "program": "dft", "energy_above_hull_meV_per_atom": 136, "magnetic_order": "none"}, "notes_on_the_results": {"notes": ["By Löwdin's projections, Sn's valence shell holds 1.24 s and 1.39 p electrons, of which the p orbital along the axis of Vzz holds 0.46 electrons, and the two across it 0.47 each on average. These counts move charge from anions to cations, so they compare only between sites with like neighbours, and to about 0.03 electron. In our tests an imbalance of under 0.2 electron followed the gradient poorly. In a few test crystals an s electron was worth about +3.6 mm/s of shift, and a p electron −0.4."]}, "run_times": {"this_property": ["r²SCAN single point with electric field gradients, 2 runs (10 atoms): 12 s (11×11×11 k-mesh) and 20 s (14×14×14 k-mesh) on 16 vCPUs (AMD EPYC).", "r²SCAN single point (10 atoms, 576 k-points): 23 s on 4 vCPUs (AMD EPYC).", "Together these used 10 vCPU-minutes."]}}